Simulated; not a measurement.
{"formula": "MgV8O20", "space_group": "Pm", "property": "magnetic ground state among collinear orders", "method": {"name": "r²SCAN+U+rVV10 (U = 1 eV on V)", "program": "dft", "known_error": "On oxides and halides with a U in our tests, it told rightly whether a magnet has a net moment or is an antiferromagnet in 158 of 184, missed measured ordered moments by 0.3 μB on average, and gave an order to 10 of 11 that really have none."}, "notes": ["The moments are spins alone, and a site's is that within a sphere whose radius is about 0.4 of its atom's shortest bond.", "A label such as V1 counts that element's sites, in the structure's order.", "The polarisation is averaged over about 0.1 eV.", "A U can give moments to a compound with one d electron that really has none, as it does the metal SrVO₃, and VO₂, whose ions really pair."], "caution": "Some of these results are doubtful; see the notes after them.", "values": {"magnetic_order": "ferromagnetic", "kind_of_order_is_decided_in_this_method": false, "net_moment_μB_per_formula_unit": 2.0, "magnetisation_T": 0.066, "site_moments_μB": {"V1": 0.14, "V2": 0.16, "V3": 0.16, "V4": 0.42, "V5": 0.19, "V8": 0.66, "O1": -0.05, "O6": -0.05, "O9": -0.07, "O11": -0.1, "O13": -0.03, "O17": -0.03, "O20": -0.04}, "spin_polarisation_at_fermi_level_percent": 88, "whole_band_gap_of_the_insulating_spin_eV": 2.39, "list_of_orders": [{"order": "parallel spins", "energy_meV_per_magnetic_atom": 0}, {"order": "spins opposed in none of the V4–V4 pairs at 3.59 Å, none of the V8–V8 pairs at 3.59 Å and all of the V4–V8 pairs at 4.79 Å", "energy_meV_per_magnetic_atom": 0.3}, {"order": "spins opposed in all of the V4–V4 pairs at 3.59 Å, all of the V8–V8 pairs at 3.59 Å and half of the V4–V8 pairs at 4.79 Å", "energy_meV_per_magnetic_atom": 50}]}, "structure": {"cell": {"a": 9.855, "b": 3.591, "c": 9.906, "beta": 88.7}, "sites": [["Mg", "1a", 0.0322, 0, 0.0374], ["V", "1a", 0.1274, 0, 0.7146], ["V", "1a", 0.3275, 0, 0.1157], ["V", "1a", 0.6292, 0, 0.1921], ["V", "1a", 0.811, 0, 0.8067], ["V", "1b", 0.1837, 0.5, 0.3268], ["V", "1b", 0.3756, 0.5, 0.6906], ["V", "1b", 0.684, 0.5, 0.5959], ["V", "1b", 0.8717, 0.5, 0.2498], ["O", "1a", -0.0046, 0, 0.844], ["O", "1a", 0.0407, 0, 0.5838], ["O", "1a", 0.1833, 0, 0.2561], ["O", "1a", 0.2321, 0, -0.0175], ["O", "1a", 0.3243, 0, 0.67], ["O", "1a", 0.497, 0, 0.0658], ["O", "1a", 0.5349, 0, 0.3229], ["O", "1a", 0.6842, 0, 0.656], ["O", "1a", 0.751, 0, 0.9576], ["O", "1a", 0.8223, 0, 0.2531], ["O", "1b", 0.0123, 0.5, 0.3666], ["O", "1b", 0.1796, 0.5, 0.744], ["O", "1b", 0.262, 0.5, 0.4646], ["O", "1b", 0.3234, 0.5, 0.1759], ["O", "1b", 0.4579, 0.5, 0.8248], ["O", "1b", 0.5106, 0.5, 0.5643], ["O", "1b", 0.6831, 0.5, 0.1734], ["O", "1b", 0.7599, 0.5, 0.4513], ["O", "1b", 0.814, 0.5, 0.7432], ["O", "1b", 0.9781, 0.5, 0.1057]], "relaxed_in": "r²SCAN+U+rVV10 (U = 1 eV on V)", "starting_structure": "a calculated one from the Materials Project"}, "ground_state": {"method": "r²SCAN+U+rVV10", "program": "dft", "energy_above_hull_meV_per_atom": 53}, "notes_on_the_results": {"notes": ["By their coarse meshes of k-points, the list's energies can be several meV off.", "The crystal's relaxation moved far from the starting structure.", "The crystal's strongest bonds, judged by their lengths, formed layers before its relaxation, and now form a three-dimensional network.", "The magnetic order is undecided, since the lowest states are too close to rank with confidence. One of them has a net moment of 0.6 μB per formula unit, and the values are for another. The pairs that O bridges at over 140° are V–O–V at 3.59 Å (141 to 150°).", "This is the lowest state found from 23 collinear starts. The list's distances and energies, per magnetic atom, are from rougher runs with fewer k-points, on the structure relaxed from parallel spins. With the full k-points, and relaxed only where that promised a gain, the best other state lies 0.4 meV per magnetic atom higher. The list leaves out the state without moments, which lies at +339. The atoms that count as magnetic here are 1/4 of the V.", "The electrons with a U may settle in several states, and this is the lowest that a search found in this cell.", "The ground state's Fermi level lies about 0.9 eV above a gap of about 1.3 eV, with 2 electrons between them for every 29 atoms. It is a half-metal, with its gap in the minority spin. The polarisation's average reaches an edge of that gap, so the polarisation isn't a half-metal's 100% in the other spin, and the crystal may only be near one.", "The crystal comes out as a metal with its U, which suits insulators: a U favours moments, and an order of charges or orbitals that would open a gap can be missed."]}}